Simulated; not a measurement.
{"formula": "Cu2CoGeSe4", "space_group": "Pmn2_1", "property": "electric field gradients and quadrupole couplings", "method": {"name": "r²SCAN", "program": "dft", "known_error": "In our tests on 74 crystals, none a known magnet or with a U, 83 quadrupole couplings lay typically 10% from the measured ones, but small ones can be far off, and in four salts with nearly degenerate d orbitals Fe's Mössbauer splittings were mostly 1.6 to 3 times too large."}, "notes": ["The gradients are for atoms at rest. Vzz is the tensor's principal value of largest size. A coupling is the size of eQVzz/h, for the isotope's tabulated quadrupole moment Q (Stone, IAEA, INDC(NDS)-0833, 2021). A site's number counts its element's sites in the structure's order.", "The gradients are those of the magnetic state, whose order, uneven filling of the orbitals or slight distortion can give a site a gradient or an asymmetry that the structure's symmetry forbids. Where it makes a site's atoms differ, the largest is given. An NQR line leaves out the hyperfine field of that order, which would split it.", "The remaining notes are on the crystal's structure and ground state.", "r²SCAN can choose the wrong magnetic order, or give one to a crystal that really has none."], "caution": "The crystal's structure or ground state is in some doubt; see the notes after the results.", "values": {"sites": {"Cu": {"Vzz_1e21_V_per_m2": -1.69, "asymmetry": 0.42, "Vzz_axis": "at 42° to its shortest bond (to Se)", "isotope": "63Cu", "quadrupole_coupling_size_MHz": 8.99, "highest_NQR_line_MHz": 4.62}, "Co": {"Vzz_1e21_V_per_m2": 1.94, "asymmetry": 0.32, "isotope": "59Co", "quadrupole_coupling_size_MHz": 19.7, "highest_NQR_line_MHz": 4.18}, "Ge": {"Vzz_1e21_V_per_m2": 0.79, "asymmetry": 0.51, "isotope": "73Ge", "quadrupole_coupling_size_MHz": 3.72, "highest_NQR_line_MHz": 0.607}, "Se1": {"Vzz_1e21_V_per_m2": 29.3, "asymmetry": 0.18}, "Se2": {"Vzz_1e21_V_per_m2": 28.9, "asymmetry": 0.25}, "Se3": {"Vzz_1e21_V_per_m2": 27.8, "asymmetry": 0.1}}}, "structure": {"cell": {"a": 7.801, "b": 6.772, "c": 6.475}, "sites": [["Cu", "4b", 0.2513, 0.173, 0], ["Co", "2a", 0, 0.6598, 0.011], ["Ge", "2a", 0, 0.3339, 0.5075], ["Se", "2a", 0, 0.3284, 0.1345], ["Se", "2a", 0, 0.6646, 0.6366], ["Se", "4b", 0.2495, 0.8396, 0.1311]], "relaxed_in": "r²SCAN", "starting_structure": "a calculated one from the Materials Project"}, "ground_state": {"method": "r²SCAN", "program": "dft", "energy_above_hull_meV_per_atom": 20, "magnetic_order": "antiferromagnetic"}, "notes_on_the_results": {"notes": ["By Löwdin's projections, Cu's d orbitals hold 9.79 electrons, and dxy + dx²−y² − (dxz + dyz)/2 − dz² is −0.02, with z along the axis of Vzz. These counts move charge from anions to cations, so they compare only between sites with like neighbours, and to about 0.03 electron. A positive imbalance makes Vzz more positive, but uneven p orbitals, which aren't counted, often outweigh it.", "The remaining notes are on the crystal's structure and ground state.", "Another structure of this formula, one from the Materials Project in space group I-4, lies 17 meV per atom below the crystal.", "Without a U, the gap in r²SCAN of a compound with moments on an open d shell can be several times too narrow."]}, "run_times": {"this_property": ["r²SCAN single point with electric field gradients (32 atoms, 64 k-points, spin-polarised): 7.5 min on 16 vCPUs (Intel Xeon).", "r²SCAN single point (32 atoms, 64 k-points, spin-polarised): 9.2 min on 16 vCPUs (Intel Xeon).", "Together these used 4.4 vCPU-hours."]}}